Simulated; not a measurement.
{"material": "Na", "space_group": "P6_3/mmc (194)", "method": "Plane-wave PAW DFT in our DFT code, on a perfect, fully ordered crystal, which may really be disordered, or stable only at another pressure or temperature. The main method, r²SCAN, relaxed it at 0 K within its space group, and searched its primitive cell for a lower electronic or magnetic state. Its Fermi surface is in r²SCAN, PBEsol, LAK (the meta-GGA of Lebeda, Aschebrock and Kümmel) and HSE06, all from that structure and any moments, with no further search. Spin–orbit coupling is left out unless it's named. The interpolated bands were cut into sheets at a row of energies, for a thermal mean at 295 K, and Chambers's formula was summed over the electrons' semiclassical orbits on them, without magnetic breakdown. Except in any section on phonons, the scattering isn't calculated. Every state is assumed to have either the same mean free path λ or the same relaxation time, whose size then cancels from the weak-field Hall coefficient.", "definitions": "The Hall tensor R is that of E = (R B) × J, and is negative for electrons. Its mean is a third of its trace. The Hall density is 1/|eR|, from that mean, and counts the carriers only for a single round pocket. ρλ is the resistivity times an equal path, and its mean is that of the mean conductivity. The Hall mobility is the size of the mean R over the mean resistivity, so in an anisotropic metal it mixes directions. It's left out where the anisotropy is extreme, or puts it above the mobility for every choice of axes. The ballistic conductance is per area of the named plane. x lies along a, y in the plane of a and b, and z at right angles to both.", "tests": "Our tests, as shares of a Hall tensor's largest component (or of 0.5e-10 m³/C, if that is more), for assumed scattering: in the main method, finer meshes and sheets moved about 4,000 metals' tensors at 0 K by a median 0.3%, about one in 100 by over 10%, and the worst by 56%. Our own sum over the triangles stands in for the orbits where the usual sheets failed, where ρλ differs over tenfold between directions, or where the tensors at 0 and 295 K lie very far apart. In PBEsol, VASP with BoltzTraP2 repeated 131 cells of up to 8 atoms within a median 2.5% for equal paths and 5% for equal times, though a tenth were over about 20% off, and the worst 73%. The finer settings moved the mean transverse magnetoresistance at 100 T nm by a median 0.3% of itself and up to 20%, where it's over 0.001%. HSE06's k-mesh is twice as coarse as the others', and neither it nor the phonons' meshes were tested.", "lab_check": "Our Hall coefficients missed their lab check, which was fixed beforehand for equal paths. In 16 nonmagnetic elements at room temperature, the main method's differed from the measured ones by a median 59%, and had the wrong sign in 5 of the 14 that aren't near zero. For equal times they differed by 41%, with one of those signs wrong and another value near zero, and with the phonons' own scattering by 24% (in 15), with none wrong. Most of the measurements were taken at second hand, and one doubtful one was left out.", "series": ["Elemental metals: Hall coefficients"], "with_the_phonons'_scattering": {"method": "The linearised Boltzmann equation was solved at 295 K, at each functional's own 0 K lattice and without spin–orbit coupling, with harmonic phonons and their couplings from density-functional perturbation theory. It leaves out thermal expansion, anharmonicity, defects and all other scattering. The mean free path is ρλ over the resistivity, averaged over three axes.", "by_method": {"r²SCAN": {"Hall_coefficient_1e-10_m3_C": {"field along a": -2.35, "field along c": -2.35, "mean": -2.35}, "resistivity_uohm_cm": {"along a": 2.78, "along c": 2.77, "mean": 2.78}, "mean_free_path_nm": 51.5, "Hall_mobility_cm2_V_s": 85.0, "cell_lengths_A": [3.764, 3.764, 6.146]}, "PBEsol": {"Hall_coefficient_1e-10_m3_C": {"field along a": -2.27, "field along c": -2.27, "mean": -2.27}, "resistivity_uohm_cm": {"along a": 3.4, "along c": 3.41, "mean": 3.4}, "mean_free_path_nm": 41.0, "Hall_mobility_cm2_V_s": 67.0, "cell_lengths_A": [3.72, 3.72, 6.072]}, "RPBE": {"Hall_coefficient_1e-10_m3_C": {"field along a": -2.47, "field along c": -2.47, "mean": -2.47}, "resistivity_uohm_cm": {"along a": 4.16, "along c": 4.19, "mean": 4.17}, "mean_free_path_nm": 35.4, "Hall_mobility_cm2_V_s": 59.0, "cell_lengths_A": [3.827, 3.827, 6.246]}}, "the_resistivity's_lab_check": "This method passed its lab check on elemental metals. At room temperature the main method differed from the measured phonon-limited resistivities of 7 nonmagnetic cubic metals by 8% on average (6 too low), and gave no value for one hexagonal one. In the one magnet, whose scattering by spins it leaves out, it was 55% too low. It differed from less certain values for Ru by 13% on average (all too low)."}, "Hall_coefficient_at_295_K_for_assumed_scattering_1e-10_m3_C": {"r²SCAN": {"equal_mean_free_paths": {"field along a": -2.35, "field along c": -2.35, "mean": -2.35}, "equal_relaxation_times": {"field along a": -2.35, "field along c": -2.36, "mean": -2.35}}, "PBEsol": {"equal_mean_free_paths": {"field along a": -2.35, "field along c": -2.35, "mean": -2.35}, "equal_relaxation_times": {"field along a": -2.35, "field along c": -2.35, "mean": -2.35}}, "LAK": {"equal_mean_free_paths": {"field along a": -2.35, "field along c": -2.35, "mean": -2.35}, "equal_relaxation_times": {"field along a": -2.35, "field along c": -2.36, "mean": -2.35}}, "HSE06": {"equal_mean_free_paths": {"field along a": -2.35, "field along c": -2.35, "mean": -2.35}, "equal_relaxation_times": {"field along a": -2.35, "field along c": -2.36, "mean": -2.35}}}, "its_mean_for_equal_paths": {"sign": "All 4 methods with a value have it negative, though they share that assumption.", "range_across_methods_1e-10_m3_C": 0.0, "as_percent_of_their_mean_size": 0.0}, "from_that_mean": {"r²SCAN": {"sign": "as of electrons", "Hall_density_1e22_per_cm3": 2.65, "Hall_density_per_atom": 1.0, "Hall_mobility_for_each_nm_of_path_cm2_V_s": 1.65}, "PBEsol": {"sign": "as of electrons", "Hall_density_1e22_per_cm3": 2.65, "Hall_density_per_atom": 1.0, "Hall_mobility_for_each_nm_of_path_cm2_V_s": 1.65}, "LAK": {"sign": "as of electrons", "Hall_density_1e22_per_cm3": 2.65, "Hall_density_per_atom": 1.0, "Hall_mobility_for_each_nm_of_path_cm2_V_s": 1.65}, "HSE06": {"sign": "as of electrons", "Hall_density_1e22_per_cm3": 2.65, "Hall_density_per_atom": 0.999, "Hall_mobility_for_each_nm_of_path_cm2_V_s": 1.65}}, "by_band_in_r²SCAN_for_equal_paths": {"about": "The bands near the Fermi level, upwards in energy, but for those with next to no part. Two that a screw axis sticks together on a face of the zone count as one.", "bands": [{"percent_of_the_conductivity": 100.0, "part_of_the_mean_Hall_coefficient_1e-10_m3_C": -2.35}]}, "magnetoresistance": {"about": "The rise of the resistivity in a field, in % and to no finer than 0.001, for equal paths. It depends only on the field times the path. A mean is over fields and currents along x, y and z. These values have no lab check.", "transverse_mean": {"r²SCAN": {"100 T nm": 0.0, "1000 T nm": 0.002}, "PBEsol": {"100 T nm": 0.0, "1000 T nm": 0.0}, "LAK": {"100 T nm": 0.0, "1000 T nm": 0.002}, "HSE06": {"100 T nm": 0.0, "1000 T nm": 0.0}}, "longitudinal_mean": {"r²SCAN": {"100 T nm": 0.0, "1000 T nm": 0.001}, "PBEsol": {"100 T nm": 0.0, "1000 T nm": 0.0}, "LAK": {"100 T nm": 0.0, "1000 T nm": 0.001}, "HSE06": {"100 T nm": 0.0, "1000 T nm": 0.0}}, "in_r²SCAN_at_100_T_nm": {"field along x": {"current along x": 0.0, "current along y": 0.0, "current along z": 0.0}, "field along y": {"current along x": 0.0, "current along y": 0.0, "current along z": 0.0}, "field along z": {"current along x": 0.0, "current along y": 0.0, "current along z": 0.0}}}, "Fermi_surface": {"r²SCAN": {"rho_lambda_1e-16_ohm_m2": {"along a": 14.3, "along c": 14.3, "mean": 14.3}, "mean_speed_1e5_m_s": 10.9, "ballistic_conductance_1e15_S_m2": {"(0001)": 0.525, "(10-10)": 0.525, "(11-20)": 0.525, "(10-11)": 0.524}}, "PBEsol": {"rho_lambda_1e-16_ohm_m2": {"along a": 14.3, "along c": 14.3, "mean": 14.3}, "mean_speed_1e5_m_s": 10.3, "ballistic_conductance_1e15_S_m2": {"(0001)": 0.525, "(10-10)": 0.525, "(11-20)": 0.525, "(10-11)": 0.525}}, "LAK": {"rho_lambda_1e-16_ohm_m2": {"along a": 14.3, "along c": 14.3, "mean": 14.3}, "mean_speed_1e5_m_s": 11.2, "ballistic_conductance_1e15_S_m2": {"(0001)": 0.526, "(10-10)": 0.525, "(11-20)": 0.525, "(10-11)": 0.524}}, "HSE06": {"rho_lambda_1e-16_ohm_m2": {"along a": 14.3, "along c": 14.3, "mean": 14.3}, "mean_speed_1e5_m_s": 11.7, "ballistic_conductance_1e15_S_m2": {"(0001)": 0.526, "(10-10)": 0.525, "(11-20)": 0.525, "(10-11)": 0.524}}}, "at_0_K": {"Hall_coefficient_1e-10_m3_C": {"r²SCAN": {"equal_mean_free_paths": {"field along a": -2.35, "field along c": -2.35, "mean": -2.35}, "equal_relaxation_times": {"field along a": -2.35, "field along c": -2.36, "mean": -2.35}}}, "largest_change_of_a_component_with_finer_meshes_and_sheets_in_r²SCAN": {"equal_mean_free_paths": {"1e-10_m3_C": 0.001, "percent_of_the_largest_component": 0.0}, "equal_relaxation_times": {"1e-10_m3_C": 0.003, "percent_of_the_largest_component": 0.1}}}, "copper_calculated_likewise": {"Hall_coefficient_at_295_K_1e-10_m3_C": {"with_the_phonons'_scattering": {"r²SCAN": -0.399, "PBEsol": -0.389, "RPBE": -0.477}, "equal_mean_free_paths": {"r²SCAN": -0.357, "PBEsol": -0.358, "LAK": -0.35, "HSE06": -0.375}, "equal_relaxation_times": {"r²SCAN": -0.452, "PBEsol": -0.453, "LAK": -0.444, "HSE06": -0.472}}, "transverse_magnetoresistance_at_100_T_nm_percent": {"r²SCAN": 0.027, "PBEsol": 0.027, "LAK": 0.027, "HSE06": 0.028}}, "structure_in_r²SCAN": {"conventional_cell": {"lengths_A": [3.764, 3.764, 6.1462], "angles_deg": [90.0, 90.0, 120.0]}, "primitive_vectors_A": [[3.764, 0.0, 0.0], [-1.882, 3.2597, 0.0], [0.0, 0.0, 6.1462]], "fractional_sites": [["Na", 0.3333, 0.6667, 0.25], ["Na", 0.6667, 0.3333, 0.75]]}, "run_times": ["r²SCAN relaxation of the crystal, with a search for lower electronic states, in our DFT code (2 atoms): 37 s on 32 vCPUs (Intel Xeon).", "r²SCAN Fermi sheets at 295 K, with their orbits in a magnetic field, in our DFT code (2 atoms): 16 s on 16 vCPUs (Intel Xeon).", "r²SCAN Fermi sheets at 0 K, with their orbits in a magnetic field, in our DFT code, 2 runs (2 atoms): 5 to 35 s each on 16 vCPUs (Intel Xeon).", "PBEsol Fermi sheets at 295 K, with their orbits in a magnetic field, in our DFT code (2 atoms): 9 s on 16 vCPUs (AMD EPYC).", "LAK Fermi sheets at 295 K, with their orbits in a magnetic field, in our DFT code (2 atoms): 10 s on 16 vCPUs (AMD EPYC).", "HSE06 Fermi sheets at 295 K, with their orbits in a magnetic field, in our DFT code (2 atoms): 25 s on 16 vCPUs (Intel Xeon).", "r²SCAN phonons and their Hall coefficient, in our DFT code (2 atoms): 117 s on 32 vCPUs (Intel Xeon).", "PBEsol relaxation of the crystal, with a search for lower electronic states, in our DFT code (2 atoms): 28 s on 32 vCPUs (Intel Xeon).", "PBEsol phonons and their Hall coefficient, in our DFT code (2 atoms): 71 s on 32 vCPUs (Intel Xeon).", "RPBE relaxation of the crystal, with a search for lower electronic states, in our DFT code (2 atoms): 59 s on 32 vCPUs (Intel Xeon).", "RPBE phonons and their Hall coefficient, in our DFT code (2 atoms): 126 s on 32 vCPUs (Intel Xeon)."]}